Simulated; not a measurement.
{"formula": "CrTe", "space_group": "P6_3/mmc", "property": "electric field gradients and quadrupole couplings", "method": {"name": "r²SCAN", "program": "dft", "known_error": "In our tests on 74 crystals, none a known magnet or with a U, 83 quadrupole couplings lay typically 10% from the measured ones, but small ones can be far off, and in four salts with nearly degenerate d orbitals Fe's Mössbauer splittings were mostly 1.6 to 3 times too large."}, "notes": ["The gradients are for atoms at rest. Vzz is the tensor's principal value of largest size. A coupling is the size of eQVzz/h, for the isotope's tabulated quadrupole moment Q (Stone, IAEA, INDC(NDS)-0833, 2021).", "Spin–orbit coupling is left out, which can move the gradients at and beside Te. In our tests it moved some heavy elements' by next to nothing, and Bi's in Bi₂Se₃ by over half.", "The gradients are those of the magnetic state, whose order, uneven filling of the orbitals or slight distortion can give a site a gradient or an asymmetry that the structure's symmetry forbids. Where it makes a site's atoms differ, the largest is given. An NQR line leaves out the hyperfine field of that order, which would split it.", "The remaining notes are on the crystal's structure and ground state.", "r²SCAN can give a metal moments that are too large, or that the real one lacks, and can choose the wrong order.", "r²SCAN's large moments on Cr made several metals' volumes over 5% too large in our tests.", "r²SCAN puts the magnetic metals Cr, Fe and Co too low in energy beside many of their compounds, so this crystal's energy above the hull may be too high."], "caution": "Some of these results are doubtful; see the notes after them.", "structure": {"cell": {"a": 4.127, "c": 6.439}, "sites": [["Cr", "2a", 0, 0, 0], ["Te", "2c", "1/3", "2/3", 0.25]], "relaxed_in": "r²SCAN", "starting_structure": "a calculated one from the Open Quantum Materials Database"}, "values": {"sites": {"Cr": {"Vzz_1e21_V_per_m2": -0.15, "asymmetry": 0.0, "Vzz_axis": "along c (towards a neighbouring Cr)", "isotope": "53Cr", "quadrupole_coupling_size_MHz": 0.559, "highest_NQR_line_MHz": 0.279}, "Te": {"Vzz_1e21_V_per_m2": -3.18, "asymmetry": 0.0}}}, "ground_state": {"method": "r²SCAN", "program": "dft", "energy_above_hull_meV_per_atom": 30, "magnetic_order": "ferromagnetic"}, "notes_on_the_results": {"notes": ["By Löwdin's projections, Cr's d orbitals hold 4.89 electrons, and dxy + dx²−y² − (dxz + dyz)/2 − dz² is 0.00, with z along the axis of Vzz. These counts move charge from anions to cations, so they compare only between sites with like neighbours, and to about 0.03 electron. A positive imbalance makes Vzz more positive, but uneven p orbitals, which aren't counted, often outweigh it.", "At Te, a coarser mesh of k-points may change the gradient by up to a quarter, or by 0.04 × 10²¹ V/m² where it is small.", "The remaining notes are on the crystal's structure and ground state.", "The Cr ions lie on a symmetry axis and, by a rough count from the net moment, may have their d level partly filled, and no run started from a Jahn–Teller distortion that alternates from ion to ion. So r²SCAN could have missed a gap that needs such a distortion, or an order of the orbitals or charges."]}, "run_times": {"this_property": ["r²SCAN single point with electric field gradients, 2 runs (4 atoms, spin-polarised): 27 s (5,200 k-points) and 51 s (13,122 k-points) on 16 vCPUs (AMD EPYC).", "r²SCAN single point (4 atoms, 2,816 k-points, spin-polarised): 52 s on 4 vCPUs (AMD EPYC).", "Together these used 24 vCPU-minutes."]}}